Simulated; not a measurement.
{"formula": "Sr12Ga6Sn", "space_group": "Im-3", "property": "relaxed structure and formation energy", "method": {"name": "r²SCAN", "program": "dft", "known_error": "On alloys and other crystals with few anions or none in our tests, it missed measured formation enthalpies by 0.05 eV per atom and volumes by 1.5% on average. Its competing phases and elements may have used any of our builds. Put on one zero, their energies agreed within 0.13 meV per atom in nine of ten, but about one magnetic run in fifty ended in another state."}, "notes": ["A learned potential took the relaxation's first steps, and DFT finished it. No distortion of lower symmetry was looked for, except any that an order of spins or orbitals brings, so the crystal may be unstable against one.", "The values with spin–orbit coupling rest on a further run, with no atom moved and the spins started along c. All the others leave it out.", "The hull is built from a list of measured and predicted phases of these elements, in the same method. Most of those were relaxed by a learned potential and then loosely by DFT, which in a few left the potential's cell as it was.", "The states at the Fermi level are averaged over about 0.1 eV.", "The formation energy is relative to fcc Sr (ferromagnetic in r²SCAN, unlike the real metal; the moments lower that metal by about 8 meV per Sr atom), α-Ga and grey Sn.", "Our list of phases has no other structure of this formula, so none was compared.", "r²SCAN puts grey tin, the reference for Sn, about 0.1 eV per atom too far below white tin, the metal (against the real difference in Mehl et al., arXiv:2010.07168). So a metal's formation energy can be about 0.1 eV too high for each Sn atom, as our fit to measured intermetallics also finds, with a wide scatter. That changes its energy above the hull only where elemental Sn is a competing phase."], "caution": "Some of these results are doubtful; see the notes after them.", "structure": {"cell": {"a": 11.163}, "sites": [["Sr", "24g", 0, 0.1856, 0.2969], ["Ga", "12e", 0.1125, 0, 0.5], ["Sn", "2a", 0, 0, 0]], "relaxed_in": "r²SCAN", "before_relaxation": {"source": "a calculated one from the Alexandria database", "space_group": "Im-3", "cell": {"a": 11.187}, "sites": [["Sr", "24g", 0, 0.1858, 0.2948], ["Ga", "12e", 0.1153, 0, 0.5], ["Sn", "2a", 0, 0, 0]]}}, "values": {"formation_energy_eV_per_atom": -0.366, "energy_above_hull_meV_per_atom": 79, "cohesive_energy_eV_per_atom": 2.57, "band_gap_eV": 0.0, "states_at_fermi_level_per_eV_per_atom": 0.76, "unenhanced_sommerfeld_coefficient_mJ_per_K2_per_mol_of_atoms": 1.8, "density_g_per_cm3": 3.79, "volume_Å3_per_atom": 36.61, "magnetic_order": "ferromagnetic", "kind_of_order_is_decided_in_this_method": true, "net_moment_μB_per_formula_unit": 4.4, "formation_energy_with_spin_orbit_eV_per_atom": -0.366, "band_gap_with_spin_orbit_eV": 0.0, "states_at_fermi_level_with_spin_orbit_per_eV_per_atom": 0.61, "dimensions_of_bonding": 3, "is_polar": false, "nearest_neighbours_Å": {"Ga–Ga": 2.51, "Sr–Ga": 3.2, "Sr–Sn": 3.91}, "neighbours": {"Sr": "4 Ga (1 at 3.20, 2 at 3.32 and 1 at 4.07 Å), 1 Sn at 3.91 Å and 9 Sr (4 at 4.10, 1 at 4.14 and 4 at 4.18 Å)", "Ga": "1 Ga at 2.51 Å and 8 Sr (2 at 3.20, 4 at 3.32 and 2 at 4.07 Å)", "Sn": "12 Sr at 3.91 Å [icosahedron]"}, "lowest_mixture_of_other_formulas": [{"formula": "Sr8Ga7", "space_group": "P2_13", "share_of_atoms": 0.677, "formation_energy_eV_per_atom": -0.481, "structure_is_from": "the Materials Project"}, {"formula": "Sr", "share_of_atoms": 0.165}, {"formula": "Sr2Sn", "space_group": "Pnma", "share_of_atoms": 0.158, "formation_energy_eV_per_atom": -0.753, "structure_is_from": "the Materials Project"}], "energy_above_that_mixture_meV_per_atom": 79}, "notes_on_the_results": {"notes": ["DFT often gives a metal weak moments that the real one lacks, so this one's may not be real."]}, "run_times": {"relaxation_and_ground_state": ["The learned potential PET-MAD, first guess at the structure, which DFT may not use (19 atoms): 12 s on 4 vCPUs (AMD EPYC).", "r²SCAN single point, 2 runs (19 atoms): 15 s (4×4×4 k-mesh, light settings) and 41 s (3×3×3 k-mesh, spin-polarised) on 4 vCPUs (Intel Xeon).", "r²SCAN single point, 7 runs (spin-polarised, light settings): from 15 s to 87 s (both of those: 19 atoms, 4×4×4 k-mesh) on 16 vCPUs (Intel Xeon), summing to 3.9 min.", "r²SCAN relaxation, 4 runs (19 atoms): from 15 s (4×4×4 k-mesh, 5 steps) to 61 s (4×4×4 k-mesh, spin-polarised, 5 steps) on 16 vCPUs (Intel Xeon), summing to 2.4 min.", "r²SCAN single point with band energies, 2 runs (19 atoms, 5×5×5 k-mesh, spin-polarised): 40 s (bands at 28 k-points) and 48 s (bands at 38 k-points) on 16 vCPUs (Intel Xeon).", "r²SCAN single point with density of states (19 atoms, 3×3×3 k-mesh, 6×6×6 k-mesh for the density of states, spin-polarised): 20 s on 16 vCPUs (Intel Xeon).", "r²SCAN+SOC single point with density of states (19 atoms, 3×3×3 k-mesh, 6×6×6 k-mesh for the density of states): 1.9 min on 16 vCPUs (Intel Xeon).", "Together these used 2.7 vCPU-hours."]}}